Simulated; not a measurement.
{"formula": "K2YbMgBi2", "space_group": "P-4m2", "property": "effective masses", "method": {"name": "r²SCAN+rVV10 without spin–orbit coupling or phonons, as the bare bands' conductivity masses, averaged over each edge's carriers at 300 K", "program": "The DFT code and BoltzTraP2 26.3.1"}, "notes": ["A carrier's mass is the harmonic mean over directions.", "The distance to the next band is the least at one k-point, among the states within 0.1 eV of the edge.", "Spin–orbit coupling on its heavy atoms can change the masses markedly.", "Values are capped at 50 mₑ. A heavier mass is only rough, and the interpolation's noise can make it far too light.", "Coordinates of k are in the reciprocal axes of the conventional cell.", "The remaining notes are on the crystal's structure and ground state.", "r²SCAN binds trivalent Yb too weakly, by about 0.6 eV for each Yb atom beyond its usual error, and divalent YbCl₂ by 0.4, in our tests against measurement.", "r²SCAN puts ytterbium's filled 4f states too high, so the real gap may be much wider than r²SCAN's.", "The ground state's two gaps alone don't show whether spin–orbit coupling has inverted the bands.", "With spin–orbit coupling a gap in r²SCAN+rVV10 is usually too narrow, unless the bands are inverted, so it needn't be nearer the real one than the gap without."], "caution": "Some of these results are doubtful; see the notes after them.", "structure": {"cell": {"a": 5.054, "c": 8.433}, "sites": [["K", "2g", 0, 0.5, 0.3568], ["Yb", "1a", 0, 0, 0], ["Mg", "1b", 0.5, 0.5, 0], ["Bi", "2g", 0, 0.5, 0.789]], "relaxed_in": "r²SCAN+rVV10", "starting_structure": "a calculated one from the Open Quantum Materials Database"}, "values": {"electron_mass_mₑ": 0.4, "electron_masses_by_direction_mₑ": {"in the ab plane": 0.37, "along c": 0.47}, "electron_density_of_states_mass_mₑ": 0.43, "effective_density_of_conduction_states_at_300_K_per_cm3": 7.2e+18, "conduction_bottom_at": "Γ", "distance_to_the_next_conduction_band_eV": 0.54, "hole_mass_mₑ": "over 50", "hole_masses_by_direction_mₑ": {"in the ab plane": "over 50", "along c": "over 50"}, "hole_density_of_states_mass_mₑ": "over 50", "valence_top_at": "near k = (0.18, 0.18, 0)", "distance_to_the_next_valence_band_eV": 0.0}, "ground_state": {"method": "r²SCAN+rVV10", "program": "dft", "energy_above_hull_meV_per_atom": 0, "magnetic_order": "none"}, "notes_on_the_results": {"notes": ["Holes, whose edge lies at a point near k = (0.18, 0.18, 0): 95 mₑ in the ab plane and 1500 along c, with a harmonic mean of 140. Their density-of-states mass, with all bands and valleys, is 61 mₑ. At the edge's own wavevector, the next band lies 0.04 eV lower. Among the states within 0.1 eV of the edge, that vertical distance falls to zero.", "Spin–orbit coupling may invert these bands, which would make these masses false.", "The gap of these bands, 0.15 eV, is well under HSE06's, 1.11, so their edges may be other states than the real ones, or have other shapes.", "r²SCAN+rVV10 puts ytterbium's filled 4f states too high, so the holes here may be theirs where a real crystal's aren't."], "on_the_method": {"known_error": "We have no test on bands as narrow as its holes', whose masses depend strongly on the functional, and whose real carriers often hop as small polarons."}}, "run_times": {"this_property": ["r²SCAN+rVV10 single point with band energies, 4 runs (6 atoms, 100 k-points): from 12 s (bands at 39 k-points) to 28 s (bands at 64 k-points) on 4 vCPUs, summing to 68 s.", "r²SCAN+rVV10 single point with band energies, 3 runs (6 atoms, 100 k-points): from 9 s (bands at 120 k-points) to 17 s (bands at 320 k-points) on 16 vCPUs (AMD EPYC), summing to 40 s.", "BoltzTraP2, band interpolation and Boltzmann transport (6 atoms, 9 bands, 251 irreducible k-points): 12 s on 4 vCPUs (Intel Xeon).", "Together these used 16 vCPU-minutes."]}}